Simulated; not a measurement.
{"formula": "ZnGa", "space_group": "P4/mmm", "property": "Bader charges", "method": {"name": "r²SCAN, with Bader's analysis of the density", "program": "our DFT code", "known_error": "In our tests on over 100 crystals, our DFT code's and VASP's mean charges of an element differed by 0.01 e in the median, and by about 0.3 e at most, in perchlorates, where our DFT code's match a calculation with all the electrons."}, "notes": ["A Bader charge is not an oxidation state: in a salt it's usually smaller, and in an alloy it also counts how the atoms share the space.", "Our own script averages the atoms' charges, and gives any maximum of the density on a bond between two like atoms of a non-metal or metalloid to those atoms.", "Electrons between the atoms, as in an electride, count as an atom's unless the density has a maximum there."], "structure": {"cell": {"a": 2.834, "c": 3.949}, "sites": [["Zn", "1a", 0, 0, 0], ["Ga", "1d", 0.5, 0.5, 0.5]], "relaxed_in": "r²SCAN", "starting_structure": "a calculated one from the Alexandria database"}, "values": {"mean_charges_e": {"Zn": 0.09, "Ga": -0.09}, "mean_basin_volumes_Å3": {"Zn": 14.8, "Ga": 16.9}}, "ground_state": {"method": "r²SCAN", "program": "our DFT code", "energy_above_hull_meV_per_atom": 104, "magnetic_order": "none"}, "notes_on_the_results": {"notes": ["The remaining notes are on the crystal's structure and ground state.", "Another structure of this formula, one from Alexandria in space group Cmcm, lies 54 meV per atom below the crystal."]}, "run_times": {"this_property": ["Our DFT code, r²SCAN single point with Bader charges (2 atoms, 6,358 k-points): 11 s on 4 vCPUs (Intel Xeon)."]}}